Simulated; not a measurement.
{"formula": "Co3Pd5", "space_group": "Cmmm", "property": "relaxed structure and formation energy", "method": {"name": "r²SCAN", "program": "dft", "known_error": "On magnetic metals in our tests, it missed measured formation enthalpies by 0.08 eV per atom and volumes by 2% on average. Its competing phases and elements may have used one too. Put on one zero, their energies agreed within 0.13 meV per atom in nine of ten, but about one magnetic run in fifty ended in another state."}, "notes": ["A learned potential took the relaxation's first steps, and DFT finished it. No distortion of lower symmetry was looked for, except any that an order of spins or orbitals brings, so the crystal may be unstable against one.", "The hull is built from a list of measured and predicted phases of these elements, in the same method. Most of those were relaxed by a learned potential and then loosely by DFT, which in a few left the potential's cell as it was.", "In our tests the cohesive energies of 22 transition metals missed by 0.4 eV per atom on average, and a compound carries its elements' errors in proportion.", "The states at the Fermi level are averaged over about 0.1 eV.", "A label such as Co1 counts that element's sites, in the structure's order.", "The formation energy is relative to ferromagnetic fcc Co (lower in r²SCAN than its usual form) and fcc Pd (ferromagnetic in r²SCAN, unlike the real metal; the moments lower that metal by about 10 meV per Pd atom).", "r²SCAN puts the magnetic metals Cr, Fe and Co too low in energy beside many of their compounds, so one that has been made can seem unstable, most of all where that element is among its competing phases. In our tests, the formation energies of CoSb, Co₂P, Zr₂Co, HfCo₂, FeGe, FeSi and Cr₃Si lay about 0.1 to 0.2 eV per atom above measured ones, but those of Pt's alloys with Cr or Fe (CrPt₃, FePt, FePt₃ and Fe₃Pt) lay about as far below.", "r²SCAN can give a metal moments that are too large, or that the real one lacks, and can choose the wrong order."], "structure": {"cell": {"a": 7.645, "b": 7.791, "c": 3.689}, "sites": [["Co", "2a", 0, 0, 0], ["Co", "4j", 0, 0.2474, 0.5], ["Pd", "2b", 0.5, 0, 0], ["Pd", "4e", 0.25, 0.25, 0], ["Pd", "4h", 0.2375, 0, 0.5]], "relaxed_in": "r²SCAN", "before_relaxation": {"source": "a guess, made by putting other elements into another crystal's structure, and relaxing or resizing it with learned potentials", "space_group": "Cmmm", "cell": {"a": 7.612, "b": 7.695, "c": 3.771}, "sites": [["Co", "2a", 0, 0, 0], ["Co", "4j", 0, 0.2501, 0.5], ["Pd", "2b", 0.5, 0, 0], ["Pd", "4e", 0.25, 0.25, 0], ["Pd", "4h", 0.2347, 0, 0.5]]}}, "values": {"formation_energy_eV_per_atom": 0.022, "energy_above_hull_meV_per_atom": 46, "cohesive_energy_eV_per_atom": 4.31, "band_gap_eV": 0.0, "states_at_fermi_level_per_eV_per_atom": 0.65, "unenhanced_sommerfeld_coefficient_mJ_per_K2_per_mol_of_atoms": 1.54, "density_g_per_cm3": 10.72, "volume_Å3_per_atom": 13.73, "magnetic_order": "ferromagnetic", "kind_of_order_is_decided_in_this_method": true, "net_moment_μB_per_formula_unit": 7.67, "dimensions_of_bonding": 3, "is_polar": false, "nearest_neighbours_Å": {"Co–Pd": 2.59}, "neighbours": {"Co1": "8 Pd (4 at 2.59 and 4 at 2.73 Å) and 4 Co at 2.67 Å [cuboctahedron]", "Co2": "10 Pd at 2.65 to 2.81 Å and 2 Co at 2.67 Å [cuboctahedron]", "Pd1": "4 Co at 2.70 Å and 8 Pd at 2.73 Å [cuboctahedron]", "Pd2": "6 Co (4 at 2.66 and 2 at 2.73 Å) and 6 Pd (4 at 2.68 and 2 at 2.73 Å) [cuboctahedron]", "Pd3": "6 Co (2 at 2.59, 2 at 2.65 and 2 at 2.81 Å) and 6 Pd (4 at 2.68 and 2 at 2.73 Å) [cuboctahedron]"}, "lowest_mixture_of_other_formulas": [{"formula": "CoPd2", "space_group": "I4/mmm", "share_of_atoms": 0.938, "formation_energy_eV_per_atom": -0.025, "structure_is_from": "Alexandria"}, {"formula": "Co", "share_of_atoms": 0.062}], "energy_above_that_mixture_meV_per_atom": 46}, "notes_on_the_results": {"notes": ["Another structure of this formula, one from Alexandria in space group P4/mmm, lies 23 meV per atom below the crystal. That structure has a formation energy of −0.001 eV per atom and 13.6 Å³ per atom, and is listed with 8 atoms in its primitive cell. On its own mesh of k-points, that structure's gap is zero in r²SCAN.", "The relaxed crystal is itself among the listed phases, one built by analogy with a form of Mn₃Pd₅."]}, "run_times": {"relaxation_and_ground_state": ["The learned potential PET-OMat, first guess at the structure, which DFT may not use (8 atoms): 7 s on 4 vCPUs (AMD EPYC).", "r²SCAN single point, 8 runs (8 atoms): from 11 s (72 k-points, spin-polarised) to 53 s (400 k-points, spin-polarised, light settings) on 4 vCPUs (AMD EPYC), summing to 4.0 min.", "r²SCAN single point, 13 runs (spin-polarised): from 17 s (8 atoms, 800 k-points) to 71 s (16 atoms, 200 k-points, light settings) on 16 vCPUs (AMD EPYC), summing to 8.5 min.", "r²SCAN relaxation, 5 runs (spin-polarised): from 28 s (8 atoms, 350 k-points, 9 steps) to 1.7 min (16 atoms, 192 k-points, 9 steps) on 16 vCPUs (AMD EPYC), summing to 4.3 min.", "r²SCAN single point (8 atoms, 400 k-points, spin-polarised, light settings): 71 s on 4 vCPUs (AMD EPYC).", "r²SCAN single point with band energies (8 atoms, 800 k-points, bands at 317 k-points, spin-polarised): 26 s on 16 vCPUs (AMD EPYC).", "Together these used 3.9 vCPU-hours."]}}